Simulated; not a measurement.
{"formula": "Rb2HgUCl6", "space_group": "P2_1/m", "property": "electric field gradients and quadrupole couplings", "method": {"name": "r²SCAN+rVV10", "program": "dft", "known_error": "These runs use the DFT code's usual PAW data, as the ground state did."}, "notes": ["The gradients are for atoms at rest. Vzz is the tensor's principal value of largest size. A coupling is the size of eQVzz/h, for the isotope's tabulated quadrupole moment Q (Stone, IAEA, INDC(NDS)-0833, 2021). A site's number counts its element's sites in the structure's order.", "Spin–orbit coupling is left out, which can move the gradients at and beside Hg and U. In our tests it moved some heavy elements' by next to nothing, and Bi's in Bi₂Se₃ by over half.", "We haven't compared a gradient at Hg with measurement, so the known error doesn't cover it.", "The gradients are those of the magnetic state, whose order, uneven filling of the orbitals or slight distortion can give a site a gradient or an asymmetry that the structure's symmetry forbids. Where it makes a site's atoms differ, the largest is given. An NQR line leaves out the hyperfine field of that order, which would split it.", "The remaining notes are on the crystal's structure and ground state.", "The ground state's moments on uranium are the spins alone, without the orbital moments that spin–orbit coupling brings. The real moments on uranium, and their order, may be quite different, or they may vanish.", "r²SCAN puts the filled 5f levels of uranium too high and the empty ones too low, so the real gap may be much wider than r²SCAN's, as it was by 1.5 to 2 eV in our tests of three dioxides.", "With spin–orbit coupling a gap in r²SCAN+rVV10 is usually too narrow, so it needn't be nearer the real one than the gap without.", "r²SCAN+rVV10 can choose the wrong magnetic order, or give one to a crystal that really has none."], "caution": "Some of these results are doubtful; see the notes after them.", "structure": {"cell": {"a": 8.632, "b": 7.17, "c": 11.346, "beta": 105.33}, "sites": [["Rb", "2e", 0.179, 0.25, 0.0743], ["Rb", "2e", 0.2604, 0.25, 0.5654], ["Hg", "2e", 0.5985, 0.25, 0.146], ["U", "2e", 0.8253, 0.25, 0.706], ["Cl", "2e", 0.7992, 0.25, 0.932], ["Cl", "2e", 0.8488, 0.25, 0.4803], ["Cl", "4f", 0.0549, 0.003, 0.7755], ["Cl", "4f", 0.3942, 0.0105, 0.3434]], "relaxed_in": "r²SCAN+rVV10", "starting_structure": "a calculated one from the Alexandria database"}, "values": {"sites": {"Rb1": {"Vzz_1e21_V_per_m2": -2.29, "asymmetry": 0.05, "isotope": "87Rb", "quadrupole_coupling_size_MHz": 7.4, "highest_NQR_line_MHz": 3.7}, "Rb2": {"Vzz_1e21_V_per_m2": 2.16, "asymmetry": 0.94, "isotope": "87Rb", "quadrupole_coupling_size_MHz": 6.99, "highest_NQR_line_MHz": 3.97}, "Hg": {"Vzz_1e21_V_per_m2": -3.6, "asymmetry": 0.06, "Vzz_axis": "towards a neighbouring Cl", "isotope": "201Hg", "quadrupole_coupling_size_MHz": 33.7, "highest_NQR_line_MHz": 16.9}, "U": {"Vzz_1e21_V_per_m2": null}, "Cl1": {"Vzz_1e21_V_per_m2": 2.84, "asymmetry": 0.54, "isotope": "35Cl", "quadrupole_coupling_size_MHz": 5.62, "highest_NQR_line_MHz": 2.94}, "Cl2": {"Vzz_1e21_V_per_m2": 1.82, "asymmetry": 0.25, "isotope": "35Cl", "quadrupole_coupling_size_MHz": 3.59, "highest_NQR_line_MHz": 1.81}, "Cl3": {"Vzz_1e21_V_per_m2": 2.73, "asymmetry": 0.43, "isotope": "35Cl", "quadrupole_coupling_size_MHz": 5.39, "highest_NQR_line_MHz": 2.78}, "Cl4": {"Vzz_1e21_V_per_m2": 2.2, "asymmetry": 0.55, "isotope": "35Cl", "quadrupole_coupling_size_MHz": 4.34, "highest_NQR_line_MHz": 2.28}}}, "ground_state": {"method": "r²SCAN+rVV10", "program": "dft", "energy_above_hull_meV_per_atom": 78, "magnetic_order": "ferromagnetic", "kind_of_order_is_decided_in_this_method": false}, "notes_on_the_results": {"notes": ["In 10²¹ V/m², Vzz comes out as +4.69 (asymmetry 0.76) at U. That isn't given as a value, since the f shell may be partly filled, and this calculation can't be relied on for which of its orbitals are filled.", "Where the asymmetry is near 1, Vzz's sign and axis say little.", "The remaining notes are on the crystal's structure and ground state.", "The crystal's relaxation began in space group Pmmn with 20 atoms in the primitive cell, and didn't keep that symmetry.", "A partly filled 5f shell has several states in r²SCAN, and a calculation can end in one that is up to 0.1 eV per atom above the lowest, with another gap and another ranking of the magnetic orders. An order of the 5f electrons can distort a crystal far more here than it really does: in our tests it strained a cubic one by 3.5%. In our tests against measurement, r²SCAN bound uranium's fluorides and chlorides too strongly, by 0.06 to 0.24 eV per atom, and most at its highest valences.", "The magnetic order is undecided, since the lowest states are too close to rank with confidence."]}, "run_times": {"this_property": ["r²SCAN+rVV10 single point with electric field gradients, 3 runs (40 atoms, 24 k-points, spin-polarised): 78 to 92 s each on 16 vCPUs (Intel Xeon), summing to 4.2 min.", "r²SCAN+rVV10 search for the lowest filling of the orbitals with electric field gradients (40 atoms, 24 k-points, spin-polarised): 20 min on 16 vCPUs (Intel Xeon).", "Together these used 6.6 vCPU-hours."]}}